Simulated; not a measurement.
{"formula": "MgZn5Ga8", "space_group": "I-4", "property": "orbital make-up of the electronic states", "method": {"name": "r²SCAN, with Löwdin's projections of the states", "program": "our DFT code", "known_error": "In our tests on 61 crystals, our DFT code and VASP agreed within 0.05 eV on a centre and 1 point on a share nine times in ten, but another choice of orbitals often changes a share by 10 to 60% of itself, and typically moves a centre by 0.1 eV, or by 0.3 for an early metal's d and 0.7 for a metal's p."}, "notes": ["Our DFT code projects the states on free atoms' orbitals, made orthogonal by Löwdin's method, and our own script averages over energy, so counts and shares are approximate.", "A shell's centre is the mean energy of the middle 80% of its filled states, over all its element's atoms, and its marks are the means around their 10% and 90% points. Its count includes its share of the bonds, so a formally empty shell has one too.", "In our tests against measurement (in arXiv:1505.05245 and arXiv:2007.11150), r²SCAN put the d states of Zn and Cd 1.6 to 3.2 eV too high.", "Energies are from the Fermi level, and states are counted down to −17 eV. A shell may have gaps between its marks, so its centre is a mean and needn't be a level. Weight in a distant band can pull a mark far out, and the centre too.", "Densities of states are of both spins, and are converged to about 5%, except beside narrow peaks and in dips. Those at the Fermi level are averaged over about 0.1 eV, so beside a steep edge they take in its tail.", "The rest of the states lies in shells that aren't named, such as most elements' outer s, or in no orbital, as between the atoms. Most metals' empty p shells aren't projected on, so their neighbours' counts and shares take in part of that weight."], "structure": {"cell": {"a": 8.376, "c": 6.979}, "sites": [["Mg", "2a", 0, 0, 0], ["Zn", "2c", 0, 0.5, 0.25], ["Zn", "8g", 0.1056, 0.3441, 0.8544], ["Ga", "8g", 0.0581, 0.8276, 0.3498], ["Ga", "8g", 0.1631, 0.6786, 0.0136]], "relaxed_in": "r²SCAN", "starting_structure": "a calculated one from the Alexandria database"}, "values": {"filled_shells": {"Zn 3d": {"electrons_per_atom": 10.0, "centre_eV": -7.82, "lower_mark_eV": -8.2, "upper_mark_eV": -7.4}, "Ga 4s": {"electrons_per_atom": 1.3, "centre_eV": -6.41, "lower_mark_eV": -10.1, "upper_mark_eV": -1.9}, "Ga 4p": {"electrons_per_atom": 2.5, "centre_eV": -3.73, "lower_mark_eV": -8.6, "upper_mark_eV": -0.8}}, "states_at_the_fermi_level_per_eV_per_atom": 0.15, "mean_states_per_eV_per_atom_in_ranges_from_the_fermi_level": {"−1.5 to 0 eV": 0.32, "−0.3 to 0 eV": 0.13, "0 to 0.3 eV": 0.24, "0 to 1.5 eV": 0.29}, "shares_at_the_fermi_level_percent": {"Ga 4p": 58, "Ga 4s": 21, "Zn 3d": 1, "the rest": 20}, "states_at_the_fermi_level_per_eV_per_atom_of_its_element": {"Zn 3d": 0.005, "Ga 4s": 0.054, "Ga 4p": 0.15}}, "ground_state": {"method": "r²SCAN", "program": "our DFT code", "energy_above_hull_meV_per_atom": 67, "magnetic_order": "none"}, "notes_on_the_results": {"notes": ["Within 1.5 eV of the Fermi level the density of states, per eV and atom and averaged over about 0.1 eV, is highest (0.44) at −0.80 eV. Within 1.5 eV of the Fermi level it is lowest (0.13) at −0.10 eV."]}, "run_times": {"this_property": ["Our DFT code, r²SCAN single point with density of states (14 atoms, 7×7×7 k-mesh, 12×12×12 k-mesh for the density of states): 69 s on 16 vCPUs (AMD EPYC)."]}}